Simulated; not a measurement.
{"series": "On fluorinated α-Al₂O₃(0001), with 10.2 F per nm², one Al atom takes one OCH₃ after another", "what_changes": "their number", "about": "These values are gathered from the members' own records, and the series may have further members that aren't given here. A pair of members is compared in the methods that have both. The methods disagree on it if two put it in opposite orders, each by more than any stated margin, and it's otherwise too close to tell if one is within that margin. Signs are counted likewise. A percentage is null where the mean size is within the margin. Agreement between methods doesn't show that they're right.", "quantities": [{"quantity": "the energy to take up the last ligand from its acid, in eV", "methods_and_checks": ["A model of a step in thermal atomic layer etching. Materials and reagents are varied systematically, so this pair needn't be a known or workable etch. Each value is the energy of its equation's right side less the left, so a large positive one is a very unfavourable step. What isn't in square brackets is a gas. Each gas is the one written molecule, though some would condense or form dimers, as those of Al and Ga do strongly. Plane-wave PAW DFT, with no zero-point terms. Learned potentials proposed the structures, r²SCAN+rVV10 converged them, and any other method is a single point on those. RPBE has no dispersion term, so can put a state that dispersion binds, as it does a large adsorbed molecule, far too high. This sort missed our check against the temperatures at which chlorosilanes and TiCl₄ begin to etch fluoride powders, which tests only an order. Over 17 cases, the energy of an atom's whole removal from one flat face in r²SCAN+rVV10 put 28 of 38 like pairs (74%) in the measured order, where the mark was 75% and chance gives 50%. Those cases rest on seven slabs, and no other ligand or sort of surface was tested. With two or more ligands on the atom, one search alone can miss a far lower form. "], "members": [{"member": "1", "note": "[surface] + CH₃OH → [Al with 1 OCH₃] + HF. It starts from a rebuilt surface, 0.97 eV below the prepared one in r²SCAN+rVV10, in which the Al atom has moved 5.5 Å and has 3 F and 3 O as neighbours. Its own record lists a doubt.", "r²SCAN+rVV10": -0.3, "HSE06-D3(BJ)": -0.39, "rev-vdW-DF2": -0.33, "RPBE": -0.08, "ωB97M-V": -0.36}, {"member": "2", "note": "[Al with 1 OCH₃] + CH₃OH → [Al with 2 OCH₃] + HF. It starts from a rebuilt surface, 0.97 eV below the prepared one in r²SCAN+rVV10, in which the Al atom has moved 5.5 Å and has 3 F and 3 O as neighbours. Its own record lists a doubt.", "r²SCAN+rVV10": -0.13, "HSE06-D3(BJ)": -0.21, "rev-vdW-DF2": -0.15, "RPBE": 0.17, "ωB97M-V": -0.19}, {"member": "3", "note": "[Al with 2 OCH₃] + CH₃OH → [Al with 3 OCH₃] + HF. It starts from a rebuilt surface, 0.97 eV below the prepared one in r²SCAN+rVV10, in which the Al atom has moved 5.5 Å and has 3 F and 3 O as neighbours. Its own record lists a doubt.", "r²SCAN+rVV10": 0.11, "HSE06-D3(BJ)": 0.03, "rev-vdW-DF2": 0.07, "RPBE": 0.36, "ωB97M-V": 0.04}], "agreement": {"margin": 0.03, "all methods but RPBE": {"on_each_member's_sign": {"agree": 2, "disagree": 0, "too_close_to_tell": 1}, "on_each_pair's_order": {"agree": 3, "disagree": 0}}, "all methods": {"on_each_member's_sign": {"agree": 1, "disagree": 1, "too_close_to_tell": 1}, "on_each_pair's_order": {"agree": 3, "disagree": 0}}, "HSE06-D3(BJ) against r²SCAN+rVV10": {"on_each_member's_sign": {"agree": 2, "disagree": 0, "too_close_to_tell": 1}, "on_each_pair's_order": {"agree": 3, "disagree": 0}, "mean_difference": -0.0833, "mean_absolute_difference_as_percent_of_the_mean_size": 46.3, "mean_absolute_difference_in_changes_between_members_as_percent_of_their_mean_size": 2.4}, "rev-vdW-DF2 against r²SCAN+rVV10": {"on_each_member's_sign": {"agree": 3, "disagree": 0}, "on_each_pair's_order": {"agree": 3, "disagree": 0}, "mean_difference": -0.03, "mean_absolute_difference_as_percent_of_the_mean_size": 16.7, "mean_absolute_difference_in_changes_between_members_as_percent_of_their_mean_size": 4.9}, "ωB97M-V against r²SCAN+rVV10": {"on_each_member's_sign": {"agree": 3, "disagree": 0}, "on_each_pair's_order": {"agree": 3, "disagree": 0}, "mean_difference": -0.0633, "mean_absolute_difference_as_percent_of_the_mean_size": 35.2, "mean_absolute_difference_in_changes_between_members_as_percent_of_their_mean_size": 2.4}, "RPBE against r²SCAN+rVV10": {"on_each_member's_sign": {"agree": 2, "disagree": 1}, "on_each_pair's_order": {"agree": 3, "disagree": 0}, "mean_difference": 0.257, "mean_absolute_difference_as_percent_of_the_mean_size": 142.6, "mean_absolute_difference_in_changes_between_members_as_percent_of_their_mean_size": 19.5}}}, {"quantity": "the energy for the atom to leave with its ligands, in eV", "methods_and_checks": ["A model of a step in thermal atomic layer etching. Materials and reagents are varied systematically, so this pair needn't be a known or workable etch. Each value is the energy of its equation's right side less the left, so a large positive one is a very unfavourable step. What isn't in square brackets is a gas. Each gas is the one written molecule, though some would condense or form dimers, as those of Al and Ga do strongly. Plane-wave PAW DFT, with no zero-point terms. Learned potentials proposed the structures, r²SCAN+rVV10 converged them, and any other method is a single point on those. RPBE has no dispersion term, so can put a state that dispersion binds, as it does a large adsorbed molecule, far too high. This sort missed our check against the temperatures at which chlorosilanes and TiCl₄ begin to etch fluoride powders, which tests only an order. Over 17 cases, the energy of an atom's whole removal from one flat face in r²SCAN+rVV10 put 28 of 38 like pairs (74%) in the measured order, where the mark was 75% and chance gives 50%. Those cases rest on seven slabs, and no other ligand or sort of surface was tested. With two or more ligands on the atom, one search alone can miss a far lower form. "], "members": [{"member": "1", "note": "[Al with 1 OCH₃] → [vacancy] + AlF₂(OCH₃). It starts from a rebuilt surface, 0.97 eV below the prepared one in r²SCAN+rVV10, in which the Al atom has moved 5.5 Å and has 3 F and 3 O as neighbours. Its own record lists a doubt.", "r²SCAN+rVV10": 5.24, "HSE06-D3(BJ)": 5.13, "rev-vdW-DF2": 4.68, "RPBE": 3.46, "ωB97M-V": 5.13}, {"member": "2", "note": "[Al with 2 OCH₃] → [vacancy] + AlF(OCH₃)₂. It starts from a rebuilt surface, 0.97 eV below the prepared one in r²SCAN+rVV10, in which the Al atom has moved 5.5 Å and has 3 F and 3 O as neighbours. Its own record lists a doubt.", "r²SCAN+rVV10": 5.9, "HSE06-D3(BJ)": 5.84, "rev-vdW-DF2": 5.33, "RPBE": 3.85, "ωB97M-V": 5.83}, {"member": "3", "note": "[Al with 3 OCH₃] → [vacancy] + Al(OCH₃)₃. It starts from a rebuilt surface, 0.97 eV below the prepared one in r²SCAN+rVV10, in which the Al atom has moved 5.5 Å and has 3 F and 3 O as neighbours. Its own record lists a doubt.", "r²SCAN+rVV10": 6.34, "HSE06-D3(BJ)": 6.33, "rev-vdW-DF2": 5.79, "RPBE": 4.07, "ωB97M-V": 6.32}], "agreement": {"margin": 0.03, "all methods but RPBE": {"on_each_member's_sign": {"agree": 3, "disagree": 0}, "on_each_pair's_order": {"agree": 3, "disagree": 0}}, "all methods": {"on_each_member's_sign": {"agree": 3, "disagree": 0}, "on_each_pair's_order": {"agree": 3, "disagree": 0}}, "HSE06-D3(BJ) against r²SCAN+rVV10": {"on_each_member's_sign": {"agree": 3, "disagree": 0}, "on_each_pair's_order": {"agree": 3, "disagree": 0}, "mean_difference": -0.06, "mean_absolute_difference_as_percent_of_the_mean_size": 1.0, "mean_absolute_difference_in_changes_between_members_as_percent_of_their_mean_size": 9.1}, "rev-vdW-DF2 against r²SCAN+rVV10": {"on_each_member's_sign": {"agree": 3, "disagree": 0}, "on_each_pair's_order": {"agree": 3, "disagree": 0}, "mean_difference": -0.56, "mean_absolute_difference_as_percent_of_the_mean_size": 9.6, "mean_absolute_difference_in_changes_between_members_as_percent_of_their_mean_size": 1.8}, "ωB97M-V against r²SCAN+rVV10": {"on_each_member's_sign": {"agree": 3, "disagree": 0}, "on_each_pair's_order": {"agree": 3, "disagree": 0}, "mean_difference": -0.0667, "mean_absolute_difference_as_percent_of_the_mean_size": 1.1, "mean_absolute_difference_in_changes_between_members_as_percent_of_their_mean_size": 8.2}, "RPBE against r²SCAN+rVV10": {"on_each_member's_sign": {"agree": 3, "disagree": 0}, "on_each_pair's_order": {"agree": 3, "disagree": 0}, "mean_difference": -2.03, "mean_absolute_difference_as_percent_of_the_mean_size": 34.9, "mean_absolute_difference_in_changes_between_members_as_percent_of_their_mean_size": 44.5}}}, {"quantity": "the energy of the whole removal from this site, in eV", "methods_and_checks": ["A model of a step in thermal atomic layer etching. Materials and reagents are varied systematically, so this pair needn't be a known or workable etch. Each value is the energy of its equation's right side less the left, so a large positive one is a very unfavourable step. What isn't in square brackets is a gas. Each gas is the one written molecule, though some would condense or form dimers, as those of Al and Ga do strongly. Plane-wave PAW DFT, with no zero-point terms. Learned potentials proposed the structures, r²SCAN+rVV10 converged them, and any other method is a single point on those. RPBE has no dispersion term, so can put a state that dispersion binds, as it does a large adsorbed molecule, far too high. This sort missed our check against the temperatures at which chlorosilanes and TiCl₄ begin to etch fluoride powders, which tests only an order. Over 17 cases, the energy of an atom's whole removal from one flat face in r²SCAN+rVV10 put 28 of 38 like pairs (74%) in the measured order, where the mark was 75% and chance gives 50%. Those cases rest on seven slabs, and no other ligand or sort of surface was tested. With two or more ligands on the atom, one search alone can miss a far lower form. "], "members": [{"member": "1", "note": "[surface] + CH₃OH → [vacancy] + AlF₂(OCH₃) + HF. It starts from a rebuilt surface, 0.97 eV below the prepared one in r²SCAN+rVV10, in which the Al atom has moved 5.5 Å and has 3 F and 3 O as neighbours. Its own record lists a doubt.", "r²SCAN+rVV10": 4.94, "HSE06-D3(BJ)": 4.74, "rev-vdW-DF2": 4.35, "RPBE": 3.37, "ωB97M-V": 4.76}, {"member": "2", "note": "[surface] + 2 CH₃OH → [vacancy] + AlF(OCH₃)₂ + 2 HF. It starts from a rebuilt surface, 0.97 eV below the prepared one in r²SCAN+rVV10, in which the Al atom has moved 5.5 Å and has 3 F and 3 O as neighbours. Its own record lists a doubt.", "r²SCAN+rVV10": 5.46, "HSE06-D3(BJ)": 5.24, "rev-vdW-DF2": 4.85, "RPBE": 3.93, "ωB97M-V": 5.27}, {"member": "3", "note": "[surface] + 3 CH₃OH → [vacancy] + Al(OCH₃)₃ + 3 HF. It starts from a rebuilt surface, 0.97 eV below the prepared one in r²SCAN+rVV10, in which the Al atom has moved 5.5 Å and has 3 F and 3 O as neighbours. Its own record lists a doubt.", "r²SCAN+rVV10": 6.01, "HSE06-D3(BJ)": 5.76, "rev-vdW-DF2": 5.37, "RPBE": 4.53, "ωB97M-V": 5.8}], "agreement": {"margin": 0.03, "all methods but RPBE": {"on_each_member's_sign": {"agree": 3, "disagree": 0}, "on_each_pair's_order": {"agree": 3, "disagree": 0}}, "all methods": {"on_each_member's_sign": {"agree": 3, "disagree": 0}, "on_each_pair's_order": {"agree": 3, "disagree": 0}}, "HSE06-D3(BJ) against r²SCAN+rVV10": {"on_each_member's_sign": {"agree": 3, "disagree": 0}, "on_each_pair's_order": {"agree": 3, "disagree": 0}, "mean_difference": -0.223, "mean_absolute_difference_as_percent_of_the_mean_size": 4.1, "mean_absolute_difference_in_changes_between_members_as_percent_of_their_mean_size": 4.7}, "rev-vdW-DF2 against r²SCAN+rVV10": {"on_each_member's_sign": {"agree": 3, "disagree": 0}, "on_each_pair's_order": {"agree": 3, "disagree": 0}, "mean_difference": -0.613, "mean_absolute_difference_as_percent_of_the_mean_size": 11.2, "mean_absolute_difference_in_changes_between_members_as_percent_of_their_mean_size": 4.7}, "ωB97M-V against r²SCAN+rVV10": {"on_each_member's_sign": {"agree": 3, "disagree": 0}, "on_each_pair's_order": {"agree": 3, "disagree": 0}, "mean_difference": -0.193, "mean_absolute_difference_as_percent_of_the_mean_size": 3.5, "mean_absolute_difference_in_changes_between_members_as_percent_of_their_mean_size": 2.8}, "RPBE against r²SCAN+rVV10": {"on_each_member's_sign": {"agree": 3, "disagree": 0}, "on_each_pair's_order": {"agree": 3, "disagree": 0}, "mean_difference": -1.53, "mean_absolute_difference_as_percent_of_the_mean_size": 27.9, "mean_absolute_difference_in_changes_between_members_as_percent_of_their_mean_size": 8.4}}}, {"quantity": "the energy to take up the last ligand from another reagent, in eV", "methods_and_checks": ["A model of a step in thermal atomic layer etching. Materials and reagents are varied systematically, so this pair needn't be a known or workable etch. Each value is the energy of its equation's right side less the left, so a large positive one is a very unfavourable step. What isn't in square brackets is a gas. Each gas is the one written molecule, though some would condense or form dimers, as those of Al and Ga do strongly. Plane-wave PAW DFT, with no zero-point terms. Learned potentials proposed the structures, r²SCAN+rVV10 converged them, and any other method is a single point on those. RPBE has no dispersion term, so can put a state that dispersion binds, as it does a large adsorbed molecule, far too high. This sort missed our check against the temperatures at which chlorosilanes and TiCl₄ begin to etch fluoride powders, which tests only an order. Over 17 cases, the energy of an atom's whole removal from one flat face in r²SCAN+rVV10 put 28 of 38 like pairs (74%) in the measured order, where the mark was 75% and chance gives 50%. Those cases rest on seven slabs, and no other ligand or sort of surface was tested. With two or more ligands on the atom, one search alone can miss a far lower form. "], "members": [{"member": "1", "note": "[surface] + Si(CH₃)₃(OCH₃) → [Al with 1 OCH₃] + SiF(CH₃)₃. It starts from a rebuilt surface, 0.97 eV below the prepared one in r²SCAN+rVV10, in which the Al atom has moved 5.5 Å and has 3 F and 3 O as neighbours. Its own record lists a doubt.", "r²SCAN+rVV10": -0.85, "HSE06-D3(BJ)": -0.9, "rev-vdW-DF2": -0.83, "RPBE": -0.7, "ωB97M-V": -0.88}, {"member": "2", "note": "[Al with 1 OCH₃] + Si(CH₃)₃(OCH₃) → [Al with 2 OCH₃] + SiF(CH₃)₃. It starts from a rebuilt surface, 0.97 eV below the prepared one in r²SCAN+rVV10, in which the Al atom has moved 5.5 Å and has 3 F and 3 O as neighbours. Its own record lists a doubt.", "r²SCAN+rVV10": -0.68, "HSE06-D3(BJ)": -0.72, "rev-vdW-DF2": -0.65, "RPBE": -0.44, "ωB97M-V": -0.71}, {"member": "3", "note": "[Al with 2 OCH₃] + Si(CH₃)₃(OCH₃) → [Al with 3 OCH₃] + SiF(CH₃)₃. It starts from a rebuilt surface, 0.97 eV below the prepared one in r²SCAN+rVV10, in which the Al atom has moved 5.5 Å and has 3 F and 3 O as neighbours. Its own record lists a doubt.", "r²SCAN+rVV10": -0.44, "HSE06-D3(BJ)": -0.48, "rev-vdW-DF2": -0.43, "RPBE": -0.25, "ωB97M-V": -0.48}], "agreement": {"margin": 0.03, "all methods but RPBE": {"on_each_member's_sign": {"agree": 3, "disagree": 0}, "on_each_pair's_order": {"agree": 3, "disagree": 0}}, "all methods": {"on_each_member's_sign": {"agree": 3, "disagree": 0}, "on_each_pair's_order": {"agree": 3, "disagree": 0}}, "HSE06-D3(BJ) against r²SCAN+rVV10": {"on_each_member's_sign": {"agree": 3, "disagree": 0}, "on_each_pair's_order": {"agree": 3, "disagree": 0}, "mean_difference": -0.0433, "mean_absolute_difference_as_percent_of_the_mean_size": 6.6, "mean_absolute_difference_in_changes_between_members_as_percent_of_their_mean_size": 2.4}, "rev-vdW-DF2 against r²SCAN+rVV10": {"on_each_member's_sign": {"agree": 3, "disagree": 0}, "on_each_pair's_order": {"agree": 3, "disagree": 0}, "mean_difference": 0.02, "mean_absolute_difference_as_percent_of_the_mean_size": 3.0, "mean_absolute_difference_in_changes_between_members_as_percent_of_their_mean_size": 4.9}, "ωB97M-V against r²SCAN+rVV10": {"on_each_member's_sign": {"agree": 3, "disagree": 0}, "on_each_pair's_order": {"agree": 3, "disagree": 0}, "mean_difference": -0.0333, "mean_absolute_difference_as_percent_of_the_mean_size": 5.1, "mean_absolute_difference_in_changes_between_members_as_percent_of_their_mean_size": 2.4}, "RPBE against r²SCAN+rVV10": {"on_each_member's_sign": {"agree": 3, "disagree": 0}, "on_each_pair's_order": {"agree": 3, "disagree": 0}, "mean_difference": 0.193, "mean_absolute_difference_as_percent_of_the_mean_size": 29.4, "mean_absolute_difference_in_changes_between_members_as_percent_of_their_mean_size": 22.0}}}, {"quantity": "the energy of the whole removal from this site by that reagent, in eV", "methods_and_checks": ["A model of a step in thermal atomic layer etching. Materials and reagents are varied systematically, so this pair needn't be a known or workable etch. Each value is the energy of its equation's right side less the left, so a large positive one is a very unfavourable step. What isn't in square brackets is a gas. Each gas is the one written molecule, though some would condense or form dimers, as those of Al and Ga do strongly. Plane-wave PAW DFT, with no zero-point terms. Learned potentials proposed the structures, r²SCAN+rVV10 converged them, and any other method is a single point on those. RPBE has no dispersion term, so can put a state that dispersion binds, as it does a large adsorbed molecule, far too high. This sort missed our check against the temperatures at which chlorosilanes and TiCl₄ begin to etch fluoride powders, which tests only an order. Over 17 cases, the energy of an atom's whole removal from one flat face in r²SCAN+rVV10 put 28 of 38 like pairs (74%) in the measured order, where the mark was 75% and chance gives 50%. Those cases rest on seven slabs, and no other ligand or sort of surface was tested. With two or more ligands on the atom, one search alone can miss a far lower form. "], "members": [{"member": "1", "note": "[surface] + Si(CH₃)₃(OCH₃) → [vacancy] + AlF₂(OCH₃) + SiF(CH₃)₃. It starts from a rebuilt surface, 0.97 eV below the prepared one in r²SCAN+rVV10, in which the Al atom has moved 5.5 Å and has 3 F and 3 O as neighbours. Its own record lists a doubt.", "r²SCAN+rVV10": 4.39, "HSE06-D3(BJ)": 4.23, "rev-vdW-DF2": 3.85, "RPBE": 2.76, "ωB97M-V": 4.25}, {"member": "2", "note": "[surface] + 2 Si(CH₃)₃(OCH₃) → [vacancy] + AlF(OCH₃)₂ + 2 SiF(CH₃)₃. It starts from a rebuilt surface, 0.97 eV below the prepared one in r²SCAN+rVV10, in which the Al atom has moved 5.5 Å and has 3 F and 3 O as neighbours. Its own record lists a doubt.", "r²SCAN+rVV10": 4.37, "HSE06-D3(BJ)": 4.22, "rev-vdW-DF2": 3.84, "RPBE": 2.7, "ωB97M-V": 4.24}, {"member": "3", "note": "[surface] + 3 Si(CH₃)₃(OCH₃) → [vacancy] + Al(OCH₃)₃ + 3 SiF(CH₃)₃. It starts from a rebuilt surface, 0.97 eV below the prepared one in r²SCAN+rVV10, in which the Al atom has moved 5.5 Å and has 3 F and 3 O as neighbours. Its own record lists a doubt.", "r²SCAN+rVV10": 4.37, "HSE06-D3(BJ)": 4.23, "rev-vdW-DF2": 3.86, "RPBE": 2.68, "ωB97M-V": 4.25}], "agreement": {"margin": 0.03, "all methods but RPBE": {"on_each_member's_sign": {"agree": 3, "disagree": 0}, "on_each_pair's_order": {"agree": 0, "disagree": 0, "too_close_to_tell": 3}}, "all methods": {"on_each_member's_sign": {"agree": 3, "disagree": 0}, "on_each_pair's_order": {"agree": 0, "disagree": 0, "too_close_to_tell": 3}}, "HSE06-D3(BJ) against r²SCAN+rVV10": {"on_each_member's_sign": {"agree": 3, "disagree": 0}, "on_each_pair's_order": {"agree": 0, "disagree": 0, "too_close_to_tell": 3}, "mean_difference": -0.15, "mean_absolute_difference_as_percent_of_the_mean_size": 3.4, "mean_absolute_difference_in_changes_between_members_as_percent_of_their_mean_size": null}, "rev-vdW-DF2 against r²SCAN+rVV10": {"on_each_member's_sign": {"agree": 3, "disagree": 0}, "on_each_pair's_order": {"agree": 0, "disagree": 0, "too_close_to_tell": 3}, "mean_difference": -0.527, "mean_absolute_difference_as_percent_of_the_mean_size": 12.0, "mean_absolute_difference_in_changes_between_members_as_percent_of_their_mean_size": null}, "ωB97M-V against r²SCAN+rVV10": {"on_each_member's_sign": {"agree": 3, "disagree": 0}, "on_each_pair's_order": {"agree": 0, "disagree": 0, "too_close_to_tell": 3}, "mean_difference": -0.13, "mean_absolute_difference_as_percent_of_the_mean_size": 3.0, "mean_absolute_difference_in_changes_between_members_as_percent_of_their_mean_size": null}, "RPBE against r²SCAN+rVV10": {"on_each_member's_sign": {"agree": 3, "disagree": 0}, "on_each_pair's_order": {"agree": 0, "disagree": 0, "too_close_to_tell": 3}, "mean_difference": -1.66, "mean_absolute_difference_as_percent_of_the_mean_size": 38.0, "mean_absolute_difference_in_changes_between_members_as_percent_of_their_mean_size": null}}}]}